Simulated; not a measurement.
{"formula": "Tl3Y2AcSe6", "space_group": "C2/m", "property": "electric field gradients and quadrupole couplings", "method": {"name": "r²SCAN+rVV10", "program": "dft", "known_error": "In our tests on 74 crystals, 83 quadrupole couplings of various elements lay typically 10% from the measured ones, and within 25% four times in five, though small ones can be far off."}, "notes": ["The gradients are for atoms at rest. Vzz is the tensor's principal value of largest size. A site's number counts its element's sites in the structure's order.", "Spin–orbit coupling is left out, which can move the gradients at and beside Tl. In our tests it moved some heavy elements' by next to nothing, and Bi's in Bi₂Se₃ by over half.", "We haven't compared a gradient at Tl1, Tl2 and Ac with measurement, so the known error doesn't cover it.", "The remaining notes are on the crystal's structure and ground state.", "The gap in r²SCAN+rVV10 is typically 20 to 30% too narrow, by our tests."], "caution": "Some of these results are doubtful; see the notes after them.", "values": {"sites": {"Tl1": {"Vzz_1e21_V_per_m2": -9.17, "asymmetry": 0.21}, "Tl2": {"Vzz_1e21_V_per_m2": -6.15, "asymmetry": 0.71}, "Y": {"Vzz_1e21_V_per_m2": 0.76, "asymmetry": 0.53}, "Ac": {"Vzz_1e21_V_per_m2": 12.1, "asymmetry": 0.31, "Vzz_axis": "at 62° to its shortest bond (to Se)"}, "Se1": {"Vzz_1e21_V_per_m2": -2.17, "asymmetry": 0.81}, "Se2": {"Vzz_1e21_V_per_m2": 2.55, "asymmetry": 0.83}}}, "structure": {"cell": {"a": 7.417, "b": 12.813, "c": 8.038, "beta": 107.84}, "sites": [["Tl", "2a", 0, 0, 0], ["Tl", "4g", 0, 0.3376, 0], ["Y", "4h", 0, 0.1668, 0.5], ["Ac", "2d", 0, 0.5, 0.5], ["Se", "4i", 0.2154, 0, 0.7074], ["Se", "8j", 0.2478, 0.3231, 0.7128]], "relaxed_in": "r²SCAN+rVV10", "starting_structure": "a calculated one from the Alexandria database"}, "ground_state": {"method": "r²SCAN+rVV10", "program": "dft", "energy_above_hull_meV_per_atom": 22, "magnetic_order": "none"}, "notes_on_the_results": {"notes": ["Where the asymmetry is near 1, Vzz's sign and axis say little."]}, "run_times": {"this_property": ["r²SCAN+rVV10 single point with electric field gradients (12 atoms, 5×5×5 k-mesh): 21 s on 16 vCPUs (Intel Xeon)."]}}